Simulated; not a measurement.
{"formula": "Na5Pr4Si4O16F", "space_group": "I-4", "property": "relaxed structure and formation energy", "method": {"name": "r²SCAN", "program": "our DFT code", "known_error": "On compounds of trivalent lanthanides with 4f in the core in our tests, it missed measured volumes by 1.5% and five formation enthalpies by 0.1 eV per atom on average. Its competing phases and elements may have used any of our builds. Put on one zero, their energies agreed within 0.13 meV per atom in nine of ten, but about one magnetic run in fifty ended in another state."}, "notes": ["A learned potential took the relaxation's first steps, and DFT finished it. No distortion of lower symmetry was looked for, except any that an order of spins or orbitals brings, so the crystal may be unstable against one.", "The hull is built from a list of measured and predicted phases of these elements, in the same method. Most of those were relaxed by a learned potential and then loosely by DFT, which in a few left the potential's cell as it was.", "A label such as Na1 counts that element's sites, in the structure's order.", "Our list of phases has no other structure of this formula, so none was compared.", "Pr is calculated as trivalent, with its 4f electrons held in the core, so their moment and levels are left out. Its PAW file is pslibrary's, regenerated with an added f projector that was set by agreement with VASP.", "Holding 4f in the core leaves false steps in formation energy from one lanthanide to the next. In our tests against measurement, and relative to La₂O₃, the sesquioxides in plain r²SCAN are bound too weakly by 0.4 eV for each Pr, 0.25 for Nd and 0.1 for Sm, and too strongly by up to 0.1 for Tb to Er and 0.2 for Tm. Gd's and Lu's, with 4f in the valence, are 0.15 and 0.2 too weak on that scale. The steps are smaller in alloys. The energy above the hull mostly cancels these steps. A frozen 4f shell overstates the lanthanides' contraction. In our r²SCAN tests against measured cells, insulators' volumes were typically 2% too large with Pr or Nd and 1 to 2% too small with Dy to Tm, against 0.5% too large with Y, La or Lu. Pr's filled 4f level can really lie above the anions' bands, and narrow the gap greatly. Pr₂O₃'s measured optical gap is 3.9 eV (quoted by Boust et al., arXiv:2110.00400), while in our test HSE06 gave 5.3 with Pr's 4f shell frozen.", "The gap in r²SCAN is usually too narrow, unless a real 4f level lies inside it."], "values": {"formation_energy_eV_per_atom": -3.119, "energy_above_hull_meV_per_atom": 0, "band_gap_eV": 5.27, "gap_is_direct": false, "least_direct_gap_eV": 5.3, "density_g_per_cm3": 4.46, "volume_Å3_per_atom": 13.23, "magnetic_order_without_4f_moments": "none", "dimensions_of_bonding": 3, "is_polar": false, "nearest_neighbours_Å": {"Si–O": 1.62, "Pr–O": 2.37, "Na–O": 2.48, "Pr–F": 2.63}, "neighbours": {"Na1": "8 O (4 at 2.57 and 4 at 3.03 Å) and 2 F at 2.75 Å", "Na2": "7 O (5 at 2.48 to 2.61 and 2 at 2.97 to 3.03 Å) [1 more O at 3.26 Å]", "Pr": "7 O at 2.37 to 2.63 Å and 1 F at 2.63 Å [1 more O at 3.33 Å]", "Si": "4 O at 1.62 to 1.65 Å [SiO₄ tetrahedron, angles 105 to 112°]", "O1 and O2": "1 Si at 1.62 to 1.63 Å, 2 Pr at 2.37 to 2.48 Å and 2 Na (1 at 2.57 to 2.61 and 1 at 2.97 to 3.03 Å)", "O3": "1 Si at 1.64 Å, 4 Na (3 at 2.48 to 2.56 and 1 at 3.03 Å) and 1 Pr at 2.53 Å", "O4": "1 Si at 1.65 Å, 2 Pr at 2.44 and 2.63 Å and 1 Na at 2.49 Å", "F": "4 Pr at 2.63 Å and 2 Na at 2.75 Å"}, "shortest_distances_of_other_pairs_Å": {"Pr–Si": 3.05, "Na–Si": 3.17, "Na–Na": 3.31, "Na–Pr": 3.53, "Pr–Pr": 3.73}, "lowest_mixture_of_other_formulas": [{"formula": "NaPr9Si6O26", "space_group": "P3", "share_of_atoms": 0.622, "formation_energy_eV_per_atom": -3.459, "structure_is_by_analogy": true}, {"formula": "Na2SiO3", "space_group": "Cmc2_1", "share_of_atoms": 0.178, "formation_energy_eV_per_atom": -2.555, "structure_is_from": "the Materials Project"}, {"formula": "Na4SiO4", "space_group": "P-1", "share_of_atoms": 0.133, "formation_energy_eV_per_atom": -2.278, "structure_is_from": "the Materials Project"}, {"formula": "NaF", "space_group": "Fm-3m", "share_of_atoms": 0.067, "formation_energy_eV_per_atom": -2.951, "structure_is_from": "the Materials Project"}], "energy_above_that_mixture_meV_per_atom": -12}, "structure": {"cell": {"a": 12.019, "c": 5.495}, "sites": [["Na", "2a", 0, 0, 0], ["Na", "8g", 0.0885, 0.3947, 0.4839], ["Pr", "8g", 0.1177, 0.8155, 0.48], ["Si", "8g", 0.1008, 0.2478, 0.991], ["O", "8g", 0.0371, 0.2183, 0.7378], ["O", "8g", 0.0452, 0.1832, 0.22], ["O", "8g", 0.1052, 0.3825, 0.0333], ["O", "8g", 0.2018, 0.7715, 0.0493], ["F", "2b", 0, 0, 0.5]], "relaxed_in": "r²SCAN", "before_relaxation": {"source": "a calculated one from the Materials Project", "space_group": "I-4", "cell": {"a": 12.127, "c": 5.523}, "sites": [["Na", "2a", 0, 0, 0], ["Na", "8g", 0.0892, 0.3952, 0.492], ["Pr", "8g", 0.1176, 0.8151, 0.484], ["Si", "8g", 0.1012, 0.2476, 0.9923], ["O", "8g", 0.0369, 0.2093, 0.7453], ["O", "8g", 0.0454, 0.1908, 0.2317], ["O", "8g", 0.1053, 0.3835, 0.0157], ["O", "8g", 0.2014, 0.7707, 0.0418], ["F", "2b", 0, 0, 0.5]]}}, "notes_on_the_results": {"notes": ["Through its 8 O and 2 F, Na1 shares faces with 8 Pr, edges with 4 Si, and corners with 10 Na. Through its 7 O, Na2 shares faces with 2 Pr, edges with 5 Na, 1 Pr and 2 Si, and corners with 4 Na, 2 Pr and 3 Si. Through its 7 O and 1 F, Pr shares faces with 4 Na and 2 Pr, edges with 1 Na and 2 Si, and corners with 2 Na, 3 Pr and 3 Si. Through its 4 O, Si shares edges with 3 Na and 2 Pr, and corners with 3 Na and 3 Pr.", "The formation energy is relative to bcc Na, double hcp Pr, diamond Si, O₂ molecules and F₂ molecules.", "No moments survive from a start with parallel spins.", "The band gap is indirect, from a point near k = (0, 0, 0.16) to Γ. At their nearest, the two edges' k-points lie 0.19 Å⁻¹ apart. The least direct gap lies at Γ. Here k is in the reciprocal axes of the conventional cell."]}, "run_times": {"relaxation_and_ground_state": ["The learned potential PET-OMat, first guess at the structure, which DFT may not use (30 atoms): 15 s on 4 vCPUs (AMD EPYC).", "Our DFT code, r²SCAN single point (30 atoms, 24 k-points, spin-polarised): 34 s on 4 vCPUs (AMD EPYC).", "Our DFT code, r²SCAN single point (30 atoms, 160 k-points): 24 s on 16 vCPUs (AMD EPYC).", "Our DFT code, r²SCAN relaxation (30 atoms, 24 k-points, 5 steps): 14 s on 16 vCPUs (AMD EPYC).", "Our DFT code, r²SCAN single point with band energies (30 atoms, 24 k-points, bands at 37 k-points): 17 s on 16 vCPUs (AMD EPYC).", "Our DFT code, r²SCAN single point with band energies (30 atoms, 24 k-points, bands at 9 k-points): 24 s on 4 vCPUs (AMD EPYC).", "Together these used 20 vCPU-minutes."]}}